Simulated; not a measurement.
{"formula": "MgHgSn2As4", "space_group": "I-4", "property": "point defect", "of": {"defect": "La on Hg's site"}, "method": {"name": "DD-RSH-CAM supercell at one k-point, with the atoms held where r²SCAN+rVV10 left them after a search in PBEsol, and corrected for its size", "program": "VASP 6.6.1, with our DFT code for the band gap and the permittivities, and pydefect 0.10.1 for the correction", "known_error": "Seventeen donors' levels were 0.19 eV from measured ones on average, but the six deeper than 0.1 eV were 0.4 off and the worst 1.7."}, "notes": ["Those differ slightly, which adds to the error of any difference between the runs, and can by itself fail a check.", "VASP then ran DD-RSH-CAM on two of the defect's structures and on the perfect cell, with the atoms held. Those are the states that were stable in r²SCAN or might become so, with any other spin that lay lowest in PBEsol but that neither of the two could hold, and the hybrid hasn't tested any other charge. The valence-band top is the perfect cell's highest level, moved by r²SCAN's step from its k-point to the true top, and the gap of 0.5 eV is DD-RSH-CAM's by our DFT code. These values leave out spin–orbit coupling, which narrows the ground state's gap by 0.09 eV. DD-RSH-CAM's share of exact exchange falls from 100% at short range to 7% at long range, which is the inverse of the crystal's electronic permittivity, and is half way between at 0.4 Å.", "A shallow level's depth isn't the hybrid's own, since the model takes its mass and permittivity from the study in r²SCAN.", "The remaining notes are on the crystal's structure and ground state.", "The ground state's two gaps alone don't show whether spin–orbit coupling has inverted the bands."], "caution": "Some of these results are doubtful; see the notes after them.", "values": {"host_band_gap_eV": 0.51, "stable_charges": [1, 0], "further_charges_may_be_stable": true, "transition_levels": [{"charges": "+1/0", "above_valence_band_eV": 0.51, "below_conduction_band_eV": 0.0, "kind": "shallow donor"}]}, "structure": {"cell": {"a": 6.095, "c": 11.921}, "sites": [["Mg", "2a", 0, 0, 0], ["Hg", "2c", 0, 0.5, 0.25], ["Sn", "2b", 0, 0, 0.5], ["Sn", "2d", 0, 0.5, 0.75], ["As", "8g", 0.2467, 0.2518, 0.8766]], "relaxed_in": "r²SCAN+rVV10", "starting_structure": "a calculated one from the Open Quantum Materials Database"}, "ground_state": {"method": "r²SCAN+rVV10", "program": "our DFT code", "energy_above_hull_meV_per_atom": 13, "magnetic_order": "none"}, "notes_on_the_results": {"notes": ["Charges from +1 to −1 were calculated, in a supercell of 48 atoms whose images lie 11.3 Å apart. There, at one mean-value k-point, away from Γ, VASP relaxed 13 defect structures with PBEsol, and then, with r²SCAN+rVV10, the best at each charge that the defect held. A relaxation stops, often at its first step in the second functional, once it is predicted to gain under 4 meV more in the first or 8 meV in the second, and that gain is counted. One that runs out of steps may have up to 50 meV left. The size correction (after Kumagai and Oba) uses a static permittivity of 15.8 to 17.1 by axis, from our DFT code's perturbation theory with r²SCAN. That functional gives this crystal a direct gap of only 0.19 eV, so the permittivity is a rough one, from a coarse k-mesh that avoids the points of high symmetry.", "As the Fermi level rises through the gap, the defect's charge goes from +1 to 0. (+1/0) is shallow: no deeper state of its electron was found, and a hydrogen-like model with a calculated band mass of 0.056 free-electron masses binds it by under 0.01 eV. No negative state was found to be stable in the gap.", "Counting from the valence-band top, the study from r²SCAN+rVV10's energies, in HSE06's gap of 0.5 eV, has (+1/0) shallow, under 0.01 eV from the conduction-band bottom by a hydrogen-like model.", "At a charge of +1, it has 4 As at 2.88 to 2.91 Å, where Hg had 4 As at 2.65 Å.", "Where La has a partly filled d or f shell, its levels are less sure, since its structures and spins come from semilocal functionals, and a hybrid too can misplace such a shell. At a charge of −1 the extra electrons spread widely from each of the search's usual starting structures that settled in PBEsol, whose conduction band lies too low. So four distorted starting structures were relaxed again at a k-point where that band lies 0.36 eV higher. The lowest structure that kept those electrons localised gave no such state back at the usual k-point, with its atoms held. A DX centre isn't ruled out.", "With so narrow a gap in r²SCAN the bands are far from parabolic, so the band mass is rough, and so is a shallow level's depth. Only the nearest neighbours are listed, so longer bonds may be left out.", "The remaining notes are on the crystal's structure and ground state.", "In r²SCAN+rVV10, a gap as narrow as this crystal's is often half the real one, or less."]}, "run_times": {"this_property": ["Our DFT code, r²SCAN DFPT permittivity and Born charges with their ground state (8 atoms, 200 k-points, 8×8×8 k-mesh for the density and further k-points of its own for the field's response): 3.6 min on 16 vCPUs (Intel Xeon).", "Our DFT code, RPA@r²SCAN dielectric matrix at one q-point with its ground state (8 atoms, 4 k-points, 924 empty bands, 150 eV screening cutoff): 23 s on 16 vCPUs (AMD EPYC).", "Our DFT code, DD-RSH-CAM single point (8 atoms, 75 k-points): 67 s on 16 vCPUs (AMD EPYC).", "Our DFT code, DD-RSH-CAM's screened stand-in single point with band energies (8 atoms, 75 k-points, bands at 3 k-points): 97 s on 16 vCPUs (AMD EPYC).", "Our DFT code, r²SCAN single point, 2 runs (8 atoms): 10 s (4×4×4 k-mesh) and 21 s (200 k-points) on 4 vCPUs (Intel Xeon Platinum 8259CL).", "Our DFT code, r²SCAN single point with band energies, 3 runs (8 atoms, 5×5×5 k-mesh): from 15 s (bands at 3 k-points) to 30 s (bands at 97 k-points) on 4 vCPUs (Intel Xeon), summing to 62 s.", "Our DFT code, HSE06 single point (8 atoms, 75 k-points): 71 s on 16 vCPUs (AMD EPYC).", "Our DFT code, HSE06 single point with band energies (8 atoms, 75 k-points, bands at 3 k-points): 2.0 min on 16 vCPUs (AMD EPYC).", "Our DFT code, r²SCAN single point with band energies (8 atoms, 75 k-points, bands at 4 k-points): 12 s on 4 vCPUs (AMD EPYC).", "Our DFT code, r²SCAN DFPT permittivity and Born charges with their ground state (8 atoms, 4×4×4 k-mesh): 3.4 min on 16 vCPUs (AMD EPYC).", "Our DFT code, r²SCAN DFPT Γ-point phonons with their ground state (8 atoms, 4×4×4 k-mesh): 11 min on 16 vCPUs (AMD EPYC).", "pydefect, finite-size charge corrections, 17 runs: 2 to 3 s each on 4 vCPUs, summing to 39 s.", "Its runs, timed or not, include those on the perfect crystal, and the semilocal search for the defect's structures."]}}